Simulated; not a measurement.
{"formula": "TaNiAl", "space_group": "Amm2", "property": "magnetic ground state among collinear orders", "method": {"name": "r²SCAN", "program": "dft", "known_error": "On metals of V to Ni other than oxides and halides in our tests, it told rightly whether a magnet has a net moment or is an antiferromagnet in 82 of 96, made strong magnets' net moments 14% too large on average, and gave moments to 13 of 22 that have no magnetic order. Its competing phases and elements may have used any of our builds. Put on one zero, their energies agreed within 0.13 meV per atom in nine of ten, but about one magnetic run in fifty ended in another state."}, "notes": ["The moments are spins alone, and a site's is that within a sphere whose radius is about 0.4 of its atom's shortest bond.", "A label such as Ta1 counts that element's sites, in the structure's order.", "The values with spin–orbit coupling rest on a further run, with no atom moved and the spins started along c. All the others leave it out.", "Plain r²SCAN's moments in the antiferromagnetic metals that we tested were about right where the measured ones are large, but 1 to 2 μB too high where those are about 2 μB or less. Plain r²SCAN also gives moments, small or large, to many metals that have no magnetic order."], "caution": "Some of these results are doubtful; see the notes after them.", "values": {"magnetic_order": "antiferromagnetic", "kind_of_order_is_decided_in_this_method": false, "net_moment_μB_per_formula_unit": 0.0, "site_moments_μB": {"Ta1": [0.33, -0.33], "Ta2": [0.05, -0.05], "Ni1": [0.31, -0.31], "Ni3": [0.43, -0.43]}, "with_spin_orbit": {"sizes_of_spin_moments_μB": {"Ta": {"from": 0.04, "to": 0.32}, "Ni": {"from": 0.0, "to": 0.41}}}, "without_it_on_the_same_k_points": {"sizes_of_spin_moments_μB": {"Ta": {"from": 0.05, "to": 0.34}, "Ni": {"from": 0.0, "to": 0.42}}}, "list_of_orders": [{"order": "parallel spins", "energy_meV_per_magnetic_atom": 0}, {"order": "the ground state's order (spins opposed in none of the Ni1–Ni3 pairs at 2.37 Å, none at 2.52 Å and all of the Ta1–Ta1 pairs at 5.12 Å)", "energy_meV_per_magnetic_atom": 0.0}, {"order": "spins opposed in none of the Ni1–Ni3 pairs at 2.37 Å, all at 2.52 Å and none of the Ta1–Ta1 pairs at 5.12 Å (0.2 μB on Ta and 0.2 μB on only 2/3 of the Ni)", "energy_meV_per_magnetic_atom": 5.4}, {"order": "spins opposed in all of the Ni1–Ni3 pairs at 2.37 Å, none at 2.52 Å and all of the Ta1–Ta1 pairs at 5.12 Å (0.2 μB on Ta and 0.2 μB on only 2/3 of the Ni)", "energy_meV_per_magnetic_atom": 5.7}]}, "structure": {"cell": {"a": 7.958, "b": 4.99, "c": 8.407}, "sites": [["Ta", "4c", 0.1784, 0, 0], ["Ta", "4c", 0.3033, 0, 0.3286], ["Ni", "2a", 0, 0, 0.4927], ["Ni", "2b", 0.5, 0, 0.8236], ["Ni", "4d", 0, 0.2407, 0.2496], ["Al", "4c", 0.2374, 0, 0.6701], ["Al", "4e", 0.5, 0.2427, 0.0697]], "relaxed_in": "r²SCAN", "starting_structure": "a calculated one from the Materials Project"}, "ground_state": {"method": "r²SCAN", "program": "dft", "energy_above_hull_meV_per_atom": 34}, "notes_on_the_results": {"notes": ["By their coarse meshes of k-points, the list's energies can be several meV off.", "The crystal lies 34 meV per atom above another structure of this formula, one from Alexandria in space group Imma.", "The magnetic order is undecided, since the lowest states are too close to rank with confidence. One of them has a net moment of 0.6 μB per formula unit, and the values are for another. Spins are parallel out to 4.99 Å, and opposed in all of the Ta1–Ta1 pairs at 5.12 Å and in none at 5.65 Å. The spins form (100) layers 1.4 to 5.1 Å apart, three up and three down. DFT often gives a metal weak moments that the real one lacks, so this one's may not be real.", "This is the lowest state found from 22 collinear starts. The list's distances and energies, per magnetic atom, are from rougher runs with fewer k-points, on the structure relaxed from parallel spins. With the full k-points, and relaxed only where that promised a gain, this state lies 0.4 meV per magnetic atom below parallel spins. Relaxing this order promised next to no gain, so its structure is the one to which the parallel start relaxed. The list leaves out further states, from +6.2 up. The atoms that count as magnetic here are half of the Ta and 3/4 of the Ni."]}}